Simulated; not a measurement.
{"formula": "Mg3Bi2", "space_group": "P-3m1", "property": "spin–orbit splittings at the band edges", "method": {"name": "r²SCAN with spin–orbit coupling", "program": "dft", "known_error": "In our tests on 11 semiconductors with no atom heavier than tellurium, r²SCAN's split-off energies were typically 5% under the measured ones (in Carrier and Wei, arXiv:cond-mat/0403409), while its gaps are usually too narrow, and its spin splittings have had only one test against measurement (Sakano et al., arXiv:1205.3005)."}, "notes": ["The bands, and so the gap, were made self-consistent with spin–orbit coupling, with no atom moved.", "The remaining notes are on the crystal's structure and ground state.", "Without spin–orbit coupling, the gap in r²SCAN+rVV10 of a compound of Pb, Bi or Po can be far wider than the real one, as it is in PbTe and Bi₂Te₃.", "With spin–orbit coupling a gap in r²SCAN+rVV10 is usually too narrow, so it needn't be nearer the real one than the gap without."], "values": {"r²SCAN_gap_without_the_coupling_eV": 0.28, "r²SCAN_gap_with_the_coupling_eV": 0.0}, "measured": ["Measured on Mg3Bi2 (amorphous): optical gap 0.15 eV (film, possibly lowered by composition fluctuations, optical measurements).", "Measured on Mg3Bi2 (amorphous): optical gap 0.26 eV (film, 85 K, as deposited, unannealed, optical absorption).", "Measured on Mg3Bi2 (amorphous): optical gap 0.42 eV (film, annealed at 200 K, 40.4 at.% Bi, optical absorption)."], "structure": {"cell": {"a": 4.647, "c": 7.373}, "sites": [["Mg", "1a", 0, 0, 0], ["Mg", "2d", "1/3", "2/3", 0.3711], ["Bi", "2d", "1/3", "2/3", 0.7773]], "relaxed_in": "r²SCAN+rVV10", "starting_structure": "a calculated one from the Materials Project"}, "ground_state": {"method": "r²SCAN+rVV10", "program": "dft", "energy_above_hull_meV_per_atom": 0, "magnetic_order": "none"}, "notes_on_the_results": {"notes": ["With the coupling any gap is under 0.05 eV in this functional, so there are no band edges to tell of."]}, "run_times": {"this_property": ["r²SCAN single point, 2 runs (5 atoms): 1 s (75 k-points) and 6 s (320 k-points) on 4 vCPUs.", "r²SCAN single point with band energies, 4 runs (5 atoms, 240 k-points): from 3 s (bands at 42 k-points) to 14 s (bands at 118 k-points) on 4 vCPUs, summing to 36 s.", "r²SCAN+SOC single point with band energies (5 atoms, 144 k-points, with a search for the band edges): 19 s on 16 vCPUs (AMD EPYC).", "Together these used 7.9 vCPU-minutes."]}}